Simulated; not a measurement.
{"series": "The ions of AuBrₙ, in the gas", "what_changes": "the number of Br ligands, n", "about": "These values are gathered from the members' own records, and the series may have further members that aren't given here. A pair of members is compared in the methods that have both. The methods disagree on it if two put it in opposite orders, each by more than any stated margin, and it's otherwise too close to tell if one is within that margin. Signs are counted likewise. A percentage is null where the mean size is within the margin. Agreement between methods doesn't show that they're right.", "quantities": [{"quantity": "the vertical ionisation energy, in eV", "methods_and_checks": ["Single points in PySCF, in a triple-zeta basis with diffuse functions (quadruple zeta for CCSD(T)), on ωB97X-D3(BJ) structures, with a shared spin–orbit shift and, unless the value is vertical, zero-point energy. A member may never have been made. The check that follows covers only the members that are marked as within it. On 24 measured vertical ionisation energies of transition metals' compounds (d⁰ and d¹⁰ halides and oxides, metallocenes and two carbonyls), ωB97M-V is off by a mean of 0.22 eV (2.3%), which passes the limit of 5% that was set beforehand, as do its trends."], "members": [{"member": "AuBr", "note": "The spin–orbit shift, which is only rough for a transition metal's ions, is 0.23 eV for this value.", "ωB97M-V": 9.67, "PBE0-D3(BJ)": 9.73, "r²SCAN-D4": 9.77, "B2GP-PLYP-D3(BJ)": 9.8, "CCSD(T)": 9.82}, {"member": "AuBr2", "ωB97M-V": 9.85, "PBE0-D3(BJ)": 9.92, "r²SCAN-D4": 9.72, "B2GP-PLYP-D3(BJ)": 10.03, "CCSD(T)": 9.95}, {"member": "AuBr3", "note": "In ωB97M-V, AuBr3⁺ at the neutral's structure is a mixture of spins (⟨S²⟩ is 0.99, against 0.75 for a pure doublet), and no energy is corrected for that. In r²SCAN-D4, AuBr3⁺ at the neutral's structure slid away from the electronic state that it started in.", "ωB97M-V": 9.97, "PBE0-D3(BJ)": 9.82, "r²SCAN-D4": 9.65, "B2GP-PLYP-D3(BJ)": 10.07, "CCSD(T)": 9.96}], "agreement": {"margin": 0.05, "all methods": {"on_each_member's_sign": {"agree": 3, "disagree": 0}, "on_each_pair's_order": {"agree": 0, "disagree": 2, "too_close_to_tell": 1}}, "PBE0-D3(BJ) against ωB97M-V": {"on_each_member's_sign": {"agree": 3, "disagree": 0}, "on_each_pair's_order": {"agree": 2, "disagree": 1}, "mean_difference": -0.00667, "mean_absolute_difference_as_percent_of_the_mean_size": 0.9, "mean_absolute_difference_in_changes_between_members_as_percent_of_their_mean_size": 73.3}, "r²SCAN-D4 against ωB97M-V": {"on_each_member's_sign": {"agree": 3, "disagree": 0}, "on_each_pair's_order": {"agree": 0, "disagree": 2, "too_close_to_tell": 1}, "mean_difference": -0.117, "mean_absolute_difference_as_percent_of_the_mean_size": 1.9, "mean_absolute_difference_in_changes_between_members_as_percent_of_their_mean_size": 140.0}, "B2GP-PLYP-D3(BJ) against ωB97M-V": {"on_each_member's_sign": {"agree": 3, "disagree": 0}, "on_each_pair's_order": {"agree": 2, "disagree": 0, "too_close_to_tell": 1}, "mean_difference": 0.137, "mean_absolute_difference_as_percent_of_the_mean_size": 1.4, "mean_absolute_difference_in_changes_between_members_as_percent_of_their_mean_size": 26.7}, "CCSD(T) against ωB97M-V": {"on_each_member's_sign": {"agree": 3, "disagree": 0}, "on_each_pair's_order": {"agree": 2, "disagree": 0, "too_close_to_tell": 1}, "mean_difference": 0.08, "mean_absolute_difference_as_percent_of_the_mean_size": 0.9, "mean_absolute_difference_in_changes_between_members_as_percent_of_their_mean_size": 53.3}}}, {"quantity": "the adiabatic ionisation energy, in eV", "methods_and_checks": ["Single points in PySCF, in a triple-zeta basis with diffuse functions (quadruple zeta for CCSD(T)), on ωB97X-D3(BJ) structures, with a shared spin–orbit shift and, unless the value is vertical, zero-point energy. A member may never have been made. Each ion has the lowest form that any start reached. Other isomers weren't searched for, and may lie lower. The check that follows covers only the members that are marked as within it. On 23 measured adiabatic ionisation energies of transition metals' compounds (small oxides, carbonyls, Cp compounds and three monofluorides), ωB97M-V is off by a mean of 0.22 eV (2.9%), which passes the limit of 5% that was set beforehand, as do its trends."], "members": [{"member": "AuBr", "note": "The spin–orbit shift, which is only rough for a transition metal's ions, is 0.22 eV for this value.", "ωB97M-V": 9.66, "PBE0-D3(BJ)": 9.74, "r²SCAN-D4": 9.78, "B2GP-PLYP-D3(BJ)": 9.81, "CCSD(T)": 9.82}, {"member": "AuBr2", "note": "AuBr2⁺ has 1 stretched or broken Au–Br bond (3.65 Å) and 1 new Br–Br contact at a bonding distance (2.28 Å). So this value isn't comparable with an intact ion's. The methods disagree on the spin of AuBr2⁺: the triplet is lower in r²SCAN-D4, by up to 0.63 eV. The relaxed AuBr2⁺ is taken as the singlet in every method. The spin–orbit shift, which is only rough for a transition metal's ions, is 0.30 eV for this value. Its own record has more doubts.", "ωB97M-V": 9.91, "PBE0-D3(BJ)": 10.28, "B2GP-PLYP-D3(BJ)": 10.26, "CCSD(T)": 10.12}, {"member": "AuBr3", "note": "AuBr3⁺ has 1 stretched or broken Au–Br bond (3.64 Å) and 1 new Br–Br contact at a bonding distance (2.28 Å). So this value isn't comparable with an intact ion's.", "ωB97M-V": 8.94, "PBE0-D3(BJ)": 9.08, "r²SCAN-D4": 9.25, "B2GP-PLYP-D3(BJ)": 9.22, "CCSD(T)": 9.11}]}, {"quantity": "the adiabatic electron affinity, in eV", "methods_and_checks": ["Single points in PySCF, in a triple-zeta basis with diffuse functions (quadruple zeta for CCSD(T)), on ωB97X-D3(BJ) structures, with a shared spin–orbit shift and, unless the value is vertical, zero-point energy. A member may never have been made. Each ion has the lowest form that any start reached. Other isomers weren't searched for, and may lie lower. The check that follows covers only the members that are marked as within it. On 36 measured adiabatic electron affinities of transition metals' compounds (mostly oxides and carbonyls, with only two halides), ωB97M-V is off by a mean of 0.20 eV (9.8%), which passes the limit of 12% that was set beforehand, as do its trends."], "members": [{"member": "AuBr", "note": "It's within the check.", "ωB97M-V": 2.02, "PBE0-D3(BJ)": 2.11, "r²SCAN-D4": 2.27, "B2GP-PLYP-D3(BJ)": 2.12, "CCSD(T)": 2.15}, {"member": "AuBr2", "note": "It's within the check.", "ωB97M-V": 4.43, "PBE0-D3(BJ)": 4.1, "r²SCAN-D4": 3.9, "B2GP-PLYP-D3(BJ)": 4.27, "CCSD(T)": 4.43}, {"member": "AuBr3", "note": "It's within the check.", "ωB97M-V": 4.52, "PBE0-D3(BJ)": 4.34, "r²SCAN-D4": 4.25, "B2GP-PLYP-D3(BJ)": 4.31, "CCSD(T)": 4.38}], "agreement": {"margin": 0.05, "all methods": {"on_each_member's_sign": {"agree": 3, "disagree": 0}, "on_each_pair's_order": {"agree": 2, "disagree": 0, "too_close_to_tell": 1}}, "PBE0-D3(BJ) against ωB97M-V": {"on_each_member's_sign": {"agree": 3, "disagree": 0}, "on_each_pair's_order": {"agree": 3, "disagree": 0}, "mean_difference": -0.14, "mean_absolute_difference_as_percent_of_the_mean_size": 5.5, "mean_absolute_difference_in_changes_between_members_as_percent_of_their_mean_size": 16.8}, "r²SCAN-D4 against ωB97M-V": {"on_each_member's_sign": {"agree": 3, "disagree": 0}, "on_each_pair's_order": {"agree": 3, "disagree": 0}, "mean_difference": -0.183, "mean_absolute_difference_as_percent_of_the_mean_size": 9.6, "mean_absolute_difference_in_changes_between_members_as_percent_of_their_mean_size": 31.2}, "B2GP-PLYP-D3(BJ) against ωB97M-V": {"on_each_member's_sign": {"agree": 3, "disagree": 0}, "on_each_pair's_order": {"agree": 2, "disagree": 0, "too_close_to_tell": 1}, "mean_difference": -0.09, "mean_absolute_difference_as_percent_of_the_mean_size": 4.3, "mean_absolute_difference_in_changes_between_members_as_percent_of_their_mean_size": 12.4}, "CCSD(T) against ωB97M-V": {"on_each_member's_sign": {"agree": 3, "disagree": 0}, "on_each_pair's_order": {"agree": 2, "disagree": 0, "too_close_to_tell": 1}, "mean_difference": -0.00333, "mean_absolute_difference_as_percent_of_the_mean_size": 2.5, "mean_absolute_difference_in_changes_between_members_as_percent_of_their_mean_size": 10.8}}}, {"quantity": "the peak of the total cross section for ionisation by electrons, in Å²", "methods_and_checks": ["The binary-encounter-Bethe (BEB) model, on PySCF's Hartree–Fock orbitals with its threshold moved to DFT's ionisation energy, or on G₀W₀'s levels from ωB97X-D3(BJ). Both have core potentials beyond Ne. On 1 measured peak cross section of a transition metal's compound, BEB on Hartree–Fock's levels is off by 0.30 Å² (2.0%), but that is too few to judge."], "members": [{"member": "AuBr", "BEB on Hartree–Fock's levels": 10.3, "BEB on G₀W₀'s levels": 11.1}, {"member": "AuBr2", "BEB on Hartree–Fock's levels": 12.4, "BEB on G₀W₀'s levels": 14.6}, {"member": "AuBr3", "BEB on Hartree–Fock's levels": 16.0, "BEB on G₀W₀'s levels": 18.5}], "agreement": {"BEB on G₀W₀'s levels against BEB on Hartree–Fock's levels": {"on_each_member's_sign": {"agree": 3, "disagree": 0}, "on_each_pair's_order": {"agree": 3, "disagree": 0}, "mean_difference": 1.83, "mean_absolute_difference_as_percent_of_the_mean_size": 14.2, "mean_absolute_difference_in_changes_between_members_as_percent_of_their_mean_size": 29.8}}}, {"quantity": "the mean static electronic polarisability, in Å³", "methods_and_checks": ["ωB97M-V without its VV10 term, in PySCF, with all electrons in x2c-TZVPPall and diffuse functions. The polarisability is the electronic part alone, from the dipole in small static fields. The check that follows covers only the members that are marked as within it. On 16 measured polarisabilities (of hydrides, halides, three metallocenes and OsO4), ωB97M-V is off by a mean of 0.31 Å³ (3.6%), which passes the limit of 6% that was set beforehand, as do its trends."], "members": [{"member": "AuBr", "ωB97M-V": 8.0}, {"member": "AuBr2", "ωB97M-V": 21.7}, {"member": "AuBr3", "ωB97M-V": 17.1}]}]}